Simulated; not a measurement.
{"formula": "PbNi2GeO6", "space_group": "R3", "property": "Bader charges", "method": {"name": "r²SCAN+U (U = 2.4 eV on Ni), with Bader's analysis of the density", "program": "our DFT code", "known_error": "In our tests on over 100 crystals, our DFT code's and VASP's mean charges of an element differed by 0.01 e in the median, and by about 0.3 e at most, in perchlorates, where our DFT code's match a calculation with all the electrons."}, "notes": ["Sites are numbered by element in the order of the structure's list, and are given only where an element's atoms differ by 0.05 e or more.", "A Bader charge is not an oxidation state: in a salt it's usually smaller, and in an alloy it also counts how the atoms share the space.", "Our own script averages the atoms' charges, and gives any maximum of the density on a bond between two like atoms of a non-metal or metalloid to those atoms.", "The values leave out spin–orbit coupling.", "The remaining notes are on the crystal's structure and ground state.", "In our tests on oxides of divalent Mn or Ni, the gap in r²SCAN with a U was mostly too narrow, by up to 1.8 eV.", "r²SCAN+U can choose the wrong magnetic order, or give one to a crystal that really has none."], "values": {"mean_charges_e": {"Pb": 2.11, "Ni": 1.32, "Ge": 2.49, "O": -1.21}, "charges_of_unlike_sites_e": {"O1": -1.24, "O2": -1.18}, "mean_basin_volumes_Å3": {"Pb": 13.8, "Ni": 8.8, "Ge": 6.6, "O": 11.5}}, "structure": {"cell": {"a": 5.175, "c": 13.826}, "sites": [["Pb", "3a", 0, 0, 0], ["Ni", "3a", 0, 0, 0.208], ["Ni", "3a", 0, 0, 0.7152], ["Ge", "3a", 0, 0, 0.509], ["O", "9b", 0.0012, 0.3566, 0.7816], ["O", "9b", 0.0601, 0.6849, 0.2724]], "relaxed_in": "r²SCAN+U (U = 2.4 eV on Ni)", "starting_structure": "a calculated one from the Alexandria database"}, "ground_state": {"method": "r²SCAN+U", "program": "our DFT code", "energy_above_hull_meV_per_atom": 65, "magnetic_order": "ferrimagnetic"}, "notes_on_the_results": {"notes": ["The remaining notes are on the crystal's structure and ground state.", "Its opposed Ni moments are equal, as in an antiferromagnet, and it counts as ferrimagnetic only because no symmetry relates their sites."]}, "run_times": {"this_property": ["Our DFT code, r²SCAN+U single point with Bader charges (10 atoms, 392 k-points, spin-polarised): 2.1 min on 4 vCPUs (Intel Xeon)."]}}